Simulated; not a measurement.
{"formula": "MgZrCuAg", "space_group": "F-43m", "property": "Bader charges", "method": {"name": "r²SCAN, with Bader's analysis of the density", "program": "our DFT code", "known_error": "In our tests on over 100 crystals, our DFT code's and VASP's mean charges of an element differed by 0.01 e in the median, and by about 0.3 e at most, in perchlorates, where our DFT code's match a calculation with all the electrons."}, "notes": ["A Bader charge is not an oxidation state: in a salt it's usually smaller, and in an alloy it also counts how the atoms share the space.", "Our own script averages the atoms' charges, and gives any maximum of the density on a bond between two like atoms of a non-metal or metalloid to those atoms.", "Electrons between the atoms, as in an electride, count as an atom's unless the density has a maximum there."], "structure": {"cell": {"a": 6.548}, "sites": [["Mg", "4a", 0, 0, 0], ["Zr", "4b", 0.5, 0.5, 0.5], ["Cu", "4c", 0.25, 0.25, 0.25], ["Ag", "4d", 0.75, 0.75, 0.75]], "relaxed_in": "r²SCAN", "starting_structure": "a calculated one from the Alexandria database"}, "values": {"mean_charges_e": {"Mg": 1.55, "Zr": 1.42, "Cu": -1.33, "Ag": -1.64}, "mean_basin_volumes_Å3": {"Mg": 5.9, "Zr": 15.8, "Cu": 22.1, "Ag": 26.4}}, "ground_state": {"method": "r²SCAN", "program": "our DFT code", "energy_above_hull_meV_per_atom": 62, "magnetic_order": "none"}, "run_times": {"this_property": ["Our DFT code, r²SCAN single point with Bader charges (4 atoms, 14×14×14 k-mesh): 9 s on 4 vCPUs (AMD EPYC)."]}}